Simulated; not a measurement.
{"formula": "Mg7In12Sn", "space_group": "R-3", "property": "Bader charges", "method": {"name": "r²SCAN, with Bader's analysis of the density", "program": "our DFT code", "known_error": "In our tests on over 100 crystals, our DFT code's and VASP's mean charges of an element differed by 0.01 e in the median, and by about 0.3 e at most, in perchlorates, where our DFT code's match a calculation with all the electrons."}, "notes": ["Sites are numbered by element in the order of the structure's list, and are given only where an element's atoms differ by 0.05 e or more.", "A Bader charge is not an oxidation state: in a salt it's usually smaller, and in an alloy it also counts how the atoms share the space.", "Our own script averages the atoms' charges, and gives any maximum of the density on a bond between two like atoms of a non-metal or metalloid to those atoms.", "Electrons between the atoms, as in an electride, count as an atom's unless the density has a maximum there.", "The values leave out spin–orbit coupling."], "structure": {"cell": {"a": 13.451, "c": 9.338}, "sites": [["Mg", "3a", 0, 0, 0], ["Mg", "18f", 0.0595, 0.2445, 0.4227], ["In", "18f", 0.0445, 0.2058, 0.7515], ["In", "18f", 0.0456, 0.2428, 0.0866], ["Sn", "3b", 0, 0, 0.5]], "relaxed_in": "r²SCAN", "starting_structure": "a calculated one from the Alexandria database"}, "values": {"mean_charges_e": {"Mg": 1.43, "In": -0.71, "Sn": -1.49}, "charges_of_unlike_sites_e": {"In1": -0.64, "In2": -0.78}, "mean_basin_volumes_Å3": {"Mg": 8.3, "In": 32.5, "Sn": 39.5}}, "ground_state": {"method": "r²SCAN", "program": "our DFT code", "energy_above_hull_meV_per_atom": 67, "magnetic_order": "none"}, "run_times": {"this_property": ["Our DFT code, r²SCAN single point with Bader charges (20 atoms, 6×6×6 k-mesh): 27 s on 16 vCPUs (Intel Xeon)."]}}